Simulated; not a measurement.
{"formula": "Y2Ni4ZnGe3", "space_group": "P-4m2", "property": "orbital make-up of the electronic states", "method": {"name": "r²SCAN, with Löwdin's projections of the states", "program": "our DFT code", "known_error": "In our tests on 61 crystals, our DFT code and VASP agreed within 0.05 eV on a centre and 1 point on a share nine times in ten, but another choice of orbitals often changes a share by 10 to 60% of itself, and typically moves a centre by 0.1 eV, or by 0.3 for an early metal's d and 0.7 for a metal's p."}, "notes": ["Our DFT code projects the states on free atoms' orbitals, made orthogonal by Löwdin's method, and our own script averages over energy, so counts and shares are approximate.", "A shell's centre is the mean energy of the middle 80% of its filled states, over all its element's atoms, and its marks are the means around their 10% and 90% points. Its count includes its share of the bonds, so a formally empty shell has one too.", "In our tests against measurement (in arXiv:1505.05245 and arXiv:2007.11150), r²SCAN put the d states of Zn and Cd 1.6 to 3.2 eV too high.", "Energies are from the Fermi level, and states are counted down to −12 eV, or −17 for Y 4d, Zn 3d, Ge 4s and Ge 4p. A shell may have gaps between its marks, so its centre is a mean and needn't be a level. Weight in a distant band can pull a mark far out, and the centre too.", "Densities of states are of both spins, and are converged to about 5%, except beside narrow peaks and in dips. Those at the Fermi level are averaged over about 0.1 eV, so beside a steep edge they take in its tail.", "The rest of the states lies in shells that aren't named, such as most elements' outer s, or in no orbital, as between the atoms. Most metals' empty p shells aren't projected on, so their neighbours' counts and shares take in part of that weight.", "The d shell of Y is wide enough to take in part of the neighbours' states, so its weight in the filled states and at the Fermi level can be too high."], "structure": {"cell": {"a": 4.027, "c": 9.683}, "sites": [["Y", "2g", 0, 0.5, 0.2496], ["Ni", "1a", 0, 0, 0], ["Ni", "1b", 0.5, 0.5, 0], ["Ni", "2g", 0, 0.5, 0.6314], ["Zn", "1c", 0.5, 0.5, 0.5], ["Ge", "1d", 0, 0, 0.5], ["Ge", "2g", 0, 0.5, 0.8698]], "relaxed_in": "r²SCAN", "starting_structure": "a calculated one from the Alexandria database"}, "values": {"filled_shells": {"Y 4d": {"electrons_per_atom": 2.2, "centre_eV": -2.63, "lower_mark_eV": -7.7, "upper_mark_eV": -0.3}, "Ni 3d": {"electrons_per_atom": 8.9, "centre_eV": -2.0, "lower_mark_eV": -3.4, "upper_mark_eV": -0.9}, "Zn 3d": {"electrons_per_atom": 9.9, "centre_eV": -7.39, "lower_mark_eV": -7.5, "upper_mark_eV": -7.0}, "Ge 4s": {"electrons_per_atom": 1.4, "centre_eV": -9.23, "lower_mark_eV": -10.5, "upper_mark_eV": -4.8}, "Ge 4p": {"electrons_per_atom": 3.3, "centre_eV": -3.38, "lower_mark_eV": -5.6, "upper_mark_eV": -0.7}}, "states_at_the_fermi_level_per_eV_per_atom": 0.56, "mean_states_per_eV_per_atom_in_ranges_from_the_fermi_level": {"−1.5 to 0 eV": 0.79, "−0.3 to 0 eV": 0.77, "0 to 0.3 eV": 0.52, "0 to 1.5 eV": 0.4}, "shares_at_the_fermi_level_percent": {"Ni 3d": 45, "Y 4d": 23, "Ge 4p": 20, "Ge 4s": 1, "the rest": 11}, "states_at_the_fermi_level_per_eV_per_atom_of_its_element": {"Y 4d": 0.65, "Ni 3d": 0.63, "Zn 3d": 0.015, "Ge 4s": 0.024, "Ge 4p": 0.37}}, "ground_state": {"method": "r²SCAN", "program": "our DFT code", "energy_above_hull_meV_per_atom": 0, "magnetic_order": "none"}, "notes_on_the_results": {"notes": ["Within 1.5 eV of the Fermi level the density of states, per eV and atom and averaged over about 0.1 eV, is highest (1.83) at the lower end of that range. Within 1.5 eV of the Fermi level it is lowest (0.30) at +1.00 eV."]}, "run_times": {"this_property": ["Our DFT code, r²SCAN single point with density of states (10 atoms, 324 k-points, 1,792-point k-mesh for the density of states): 35 s on 16 vCPUs (AMD EPYC)."]}}